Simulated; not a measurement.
{"title": "Si₂H₆(g) + Cl* → SiH₃* + SiH₃Cl(g), at a surface Sn atom next to Ge on Cl-covered Ge(001)-2×1", "sort": "exchange with a surface group", "process": "epitaxy on Ge from the vapour, or its doping, pretreatment or contamination", "equation": "Si₂H₆(g) + Cl* → SiH₃* + SiH₃Cl(g)", "surface": "Cl-covered Ge(001)-2×1: rows of dimers, eight to a cell. Each dangling bond bears Cl. The site is the two atoms of one dimer (Sn and Ge), which each bear Cl. The step takes place at the first of those two atoms. In the equation, * marks a group on the surface.", "molecules": ["disilane"], "series": [{"series": "exchange with a surface group, as the reaction changes (crystal: Ge; face: (001)-2×1; cover of the other sites: Cl; at a surface Sn atom next to Ge)", "what_changes": "the reaction", "here": "Si₂H₆(g) + Cl* → SiH₃* + SiH₃Cl(g)"}, {"series": "exchange with a surface group, as the site's atoms change (reaction: Si₂H₆(g) + Cl* → SiH₃* + SiH₃Cl(g); crystal: Ge; face: (001)-2×1; cover of the other sites: Cl)", "what_changes": "the site's atoms", "here": "at a surface Sn atom next to Ge"}], "method": {"slab": "The slab has 7 atomic layers, and was built at the bulk's r²SCAN+rVV10 lattice constants. Its lowest two layers are held, as is the underside's ending of H. The top's reconstruction and cover were chosen, and weren't tested against others. For this record DFT relaxed all but the 64 held atoms of the slab's 160 (SnGe₁₁₁H₃₂Cl₁₆), in a periodic cell of 16.00 by 16.00 Å at 90° (2.56 nm²) that is 30 Å high.", "dft": "Plane-wave PAW DFT in our DFT code, with a cutoff of 510 eV (around which the plane waves fade out), the single k-point (0.25, 0.25), Gaussian smearing of 0.02 eV and a dipole correction. Each gas is one molecule in a box, at the same cutoff. Structures were converged on r²SCAN+rVV10's own forces, to 0.03 eV/Å unless a doubt says otherwise, by our optimiser, in which a learned potential only chooses the next point. Each energy is then a single point with a search for lower electronic states, magnetic ones included. The values in HSE06-D3(BJ), rev-vdW-DF2, RPBE and ωB97M-V are such single points on r²SCAN+rVV10's structures, and not those methods' own minima or saddles. RPBE has no dispersion term, so can put a state that dispersion binds, as it does a large adsorbed molecule, far too high.", "search": "Paths were searched with the potential PET-MAD (PET-MAD-S 1.6, learned from r²SCAN without spin), with D3(BJ) added. From 1 choice of reacting atoms it relaxed 99 poses with the bonds half made, tried to climb from 7 of them to saddles, and drove the bonds from 10 other starts, and found 16 paths, repeats included. 7 of the lowest paths were then tried in DFT. The record gives one that runs downhill from the gas if there is one, and otherwise the lowest, preferring those without side reactions. Each saddle has a negative curvature in DFT, and was followed down on both sides. A lower path, or another reaction altogether, may exist. Any barrier between the gas and the path's start wasn't searched for in DFT.", "clusters": "A value “on a cluster” is the slab's in ωB97M-V, plus the named method's less ωB97M-V's on H15ClGe3Si2Sn, which is cut from each structure around the reacting atoms, with H on its 9 cut bonds. A gas is its own cluster. Those runs are our DFT code's, all-electron and scalar-relativistic, with the functionals in x2c-TZVPPall with added diffuse functions, and with no counterpoise correction. CCSD(T) is on restricted Hartree–Fock orbitals, with a frozen core and frozen natural orbitals, in x2c-TZVPPall, and MP2 adds the step to x2c-QZVPPall with diffuse functions, without extrapolating. Whatever the cluster leaves out, such as most of a molecule's binding by dispersion, stays the hybrid's. As a test of the cut, the change from r²SCAN+rVV10 to ωB97M-V in the barrier differs by 0.03 eV between cluster and slab, or 2% of that value.", "zero_point_terms": "They are harmonic, from the vibrations of 13 atoms at and around the reacting bonds, with all the others held. Each is for r²SCAN+rVV10's own states, and needn't suit a method whose value is between others.", "warnings": "The optimiser's points go through the program's interface for dynamics, which can warn of a trajectory's energy whenever the search jumps to an unrelated structure. A real change of electronic state at a given structure shows against its single point, and is then listed as a doubt."}, "known_errors": ["This sort of step hasn't been checked against measurements. Where 17 of our saddles' energies from the gas were set against experiments, mostly for small molecules on silicon and metals, r²SCAN+rVV10 was off by 0.38 eV on average (70% of their mean size), and too low in 16. On the same structures the error was 0.30 eV (55%) in rev-vdW-DF2, 0.28 eV (51%) in RPBE.", "In 94 random steps of this kind, a second search with two to four times the tries found a path more than 0.1 eV lower, or one with no barrier, in 6, where barriers averaged 1.0 eV. Six slower ones hadn't ended, and neither search can find a mechanism that wasn't among its routes.", "On our structures, mostly of non-metals, VASP's single points repeated 133 of r²SCAN+rVV10's barriers to 0.008 eV on average (1% of their mean size), and 159 reaction energies to 0.012 eV (1%). A finer k-mesh moved such values by under 0.01 eV on average (under 1%), and by 0.17 eV at most.", "Energies are electronic ones, extrapolated to no smearing, with no zero-point, thermal or entropy terms and no spin–orbit coupling. They hold for this slab and coverage, and the slab's size wasn't varied for this case."], "doubts": ["Some of these results are doubtful; see the notes after them."], "reacting_bonds": {"site_and_mechanism": "the two bonds swap partners", "bonds_to_form": ["Si161–Sn11", "Si162–Cl159"], "bonds_to_break": ["Si161–Si162", "Sn11–Cl159"]}, "outcome": "One saddle was found on the path.", "values": [{"quantity": "barrier", "definition": "The energy of the saddle less that of the adsorbed complex. The path itself starts 0.11 eV above the latter, and no barrier between those two was calculated.", "eV": {"r²SCAN+rVV10": 1.53, "CCSD(T) on a cluster": 1.8, "HSE06-D3(BJ)": 1.54, "rev-vdW-DF2": 1.44, "RPBE": 1.84, "ωB97M-V": 1.74}, "agreement": "The slab's 4 methods with dispersion span 0.30 eV, or 20% of r²SCAN+rVV10's value.", "zero_point_term_to_add_eV": {"r²SCAN+rVV10": -0.01}}, {"quantity": "saddle's energy from the gas", "definition": "The energy of the saddle less that of the reactants apart. It's negative where the saddle lies below the gas's level.", "eV": {"r²SCAN+rVV10": 1.2, "CCSD(T) on a cluster": 1.38, "HSE06-D3(BJ)": 1.12, "rev-vdW-DF2": 1.16, "RPBE": 2.43, "ωB97M-V": 1.28}, "agreement": "The slab's 4 methods with dispersion agree on the sign, and span 0.16 eV, or 13% of r²SCAN+rVV10's value. RPBE, without dispersion, has the same sign as r²SCAN+rVV10.", "zero_point_term_to_add_eV": {"r²SCAN+rVV10": 0.05}}, {"quantity": "reverse barrier", "definition": "The energy of the saddle less that of the path's end.", "eV": null}, {"quantity": "largest rise", "definition": "Each method's own largest rise from one state to a later one, between the reactants and the products, among the states that it calculated. In r²SCAN+rVV10 it's from the adsorbed complex to the saddle.", "eV": {"r²SCAN+rVV10": 1.53, "CCSD(T) on a cluster": 1.8, "HSE06-D3(BJ)": 1.54, "rev-vdW-DF2": 1.44, "RPBE": 2.43, "ωB97M-V": 1.74}, "agreement": "The slab's 4 methods with dispersion span 0.30 eV, or 20% of r²SCAN+rVV10's value.", "zero_point_term_to_add_eV": {"r²SCAN+rVV10": -0.01}}, {"quantity": "adsorption energy", "definition": "The energy of the adsorbed complex less that of the reactants apart. It's negative where the gas binds, before it reacts. Only places near the reacting sites were searched.", "eV": {"r²SCAN+rVV10": -0.33, "CCSD(T) on a cluster": -0.42, "HSE06-D3(BJ)": -0.42, "rev-vdW-DF2": -0.28, "RPBE": 0.6, "ωB97M-V": -0.46}, "agreement": "The slab's 4 methods with dispersion agree on the sign, and span 0.18 eV, or 55% of r²SCAN+rVV10's value. RPBE, without dispersion, has the opposite sign to r²SCAN+rVV10.", "zero_point_term_to_add_eV": {"r²SCAN+rVV10": 0.06}}, {"quantity": "reaction energy", "definition": "The energy of the products apart less that of the reactants apart. It's negative where the step releases energy. The surface after was relaxed from this path's end, and may not be in its lowest form.", "eV": {"r²SCAN+rVV10": -0.68, "CCSD(T) on a cluster": -0.82, "HSE06-D3(BJ)": -0.74, "rev-vdW-DF2": -0.68, "RPBE": -0.52, "ωB97M-V": -0.83}, "agreement": "The slab's 4 methods with dispersion agree on the sign, and span 0.15 eV, or 22% of r²SCAN+rVV10's value. RPBE, without dispersion, has the same sign as r²SCAN+rVV10.", "zero_point_term_to_add_eV": {"r²SCAN+rVV10": 0.04}}, {"quantity": "reaction energy before anything leaves", "definition": "The energy of the path's end less that of the reactants apart.", "eV": null}, {"quantity": "desorption energy of what leaves", "definition": "The energy of the products apart less that of the path's end. It includes the surface's relaxation afterwards, and no barrier to it was searched for.", "eV": null}], "rate_constants": {"about": "log₁₀ of rates in s⁻¹ over one saddle at one site, by harmonic transition-state theory. Each takes its method's energies, and r²SCAN+rVV10's quantum vibrations of the atoms that the zero-point terms cover, with those under 50 cm⁻¹ raised to that. The spread is that of the methods with dispersion. It isn't the whole error, since tunnelling, other paths, anharmonic motion and the other atoms' entropy are left out. None is given where a barrier is too low for the theory, or from a molecule that the method binds by under 3kT. They haven't been checked against measurements, and aren't rates of growth or etching.", "tables": [{"of": "From the gas over the saddle. It's for a free site and an ideal gas at 1 Torr, and holds while adsorbed molecules mostly desorb again. None is given where they would mostly fill the site.", "rates": [{"celsius": 300, "log10_per_second": {"r²SCAN+rVV10": -10.3, "CCSD(T) on a cluster": -11.9, "HSE06-D3(BJ)": -9.6, "rev-vdW-DF2": -9.9, "RPBE": -21.1, "ωB97M-V": -10.9}, "spread_in_decades": 2.3}, {"celsius": 400, "log10_per_second": {"r²SCAN+rVV10": -8.6, "CCSD(T) on a cluster": -9.9, "HSE06-D3(BJ)": -8.0, "rev-vdW-DF2": -8.2, "RPBE": -17.8, "ωB97M-V": -9.1}, "spread_in_decades": 1.9}, {"celsius": 500, "log10_per_second": {"r²SCAN+rVV10": -7.3, "CCSD(T) on a cluster": -8.5, "HSE06-D3(BJ)": -6.8, "rev-vdW-DF2": -7.0, "RPBE": -15.3, "ωB97M-V": -7.8}, "spread_in_decades": 1.7}]}, {"of": "From the adsorbed complex over the saddle. The molecule can desorb instead, so this doesn't rank gases by how readily they react.", "rates": [{"celsius": 300, "log10_per_second": {"r²SCAN+rVV10": -1.3, "CCSD(T) on a cluster": -3.7, "HSE06-D3(BJ)": -1.4, "rev-vdW-DF2": -0.5, "RPBE": null, "ωB97M-V": -3.1}, "spread_in_decades": 3.2}, {"celsius": 400, "log10_per_second": {"r²SCAN+rVV10": 0.7, "CCSD(T) on a cluster": -1.3, "HSE06-D3(BJ)": 0.6, "rev-vdW-DF2": 1.4, "RPBE": null, "ωB97M-V": -0.8}, "spread_in_decades": 2.7}, {"celsius": 500, "log10_per_second": {"r²SCAN+rVV10": 2.2, "CCSD(T) on a cluster": 0.4, "HSE06-D3(BJ)": 2.1, "rev-vdW-DF2": 2.8, "RPBE": null, "ωB97M-V": 0.9}, "spread_in_decades": 2.4}]}]}, "notes": ["The first path began above the adsorbed complex, and had its top at +1.60 eV from the reactants apart in r²SCAN+rVV10. So the potential also drove the step's bonds from that complex, and DFT tried the lowest of those paths. This record gives the second path. The first's last energy is -0.68 eV."], "states": {"about": "All of these are r²SCAN+rVV10's, unless a key names another method. An atom's number is its place in the cell, and a bonded neighbour is any atom within about 1.3 times the sum of the covalent radii, which at a saddle can be a mere contact. Energies count from the surface before the step, with any arriving gas far away. An imaginary wavenumber is from DFT's curvature along a direction that the optimiser's model gave, so its size is a lower limit. Stiff vibrations are the harmonic ones above 1300 cm⁻¹, of the atoms around the reacting bonds alone. Bader's charges are left out where their basins were doubtful, and on a slab with covalent bonds between like atoms, where their signs can mislead. Löwdin's are on another scale, and are too positive by the electrons that their orbitals miss, as their mean shows. A slab's gap and edges are those of the whole thin slab at its k-points, surface states and underside included, so they aren't the material's own. Those points omit Γ, so they can overstate even the slab's gap, and serve only to compare states. Where a molecule has no bound empty level, its LUMO is a state of its box. The dipole is the whole cell's, and is positive where its positive end is on top.", "in_order": [{"state": "the surface before the step", "is": "a minimum", "lengths_Å": {"Sn11–Cl159": 2.33}, "bonded_neighbours_Å": {"Sn11": "Cl159 2.33, Ge23 2.62, Ge27 2.62, Ge12 2.69", "Cl159": "Sn11 2.33"}, "loewdin_charges_e": {"Sn11": 0.58, "Cl159": -0.26, "mean of all atoms": 0.03}, "gap_eV": {"r²SCAN+rVV10": 1.75, "HSE06-D3(BJ)": 2.15}, "band_edges_from_the_vacuum_eV": {"r²SCAN+rVV10": {"highest_filled": -6.61, "lowest_empty": -4.86}, "HSE06-D3(BJ)": {"highest_filled": -6.87, "lowest_empty": -4.72}}, "dipole_e_Å": -2.07}, {"state": "the arriving gas", "is": "a molecule of Si₂H₆", "lengths_Å": {"Si161–Si162": 2.34}, "stiff_vibrations_per_cm": [2209, 2214, 2215, 2216, 2224, 2225], "bonded_neighbours_Å": {"Si161": "H166 1.48, H167 1.48, H168 1.48, Si162 2.34", "Si162": "H165 1.48, H164 1.48, H163 1.48, Si161 2.34"}, "loewdin_charges_e": {"Si161": 0.4, "Si162": 0.4, "mean of all atoms": 0.05}, "homo_lumo_gap_eV": {"r²SCAN+rVV10": 7.19, "HSE06-D3(BJ)": 7.45}}, {"state": "the adsorbed complex", "is": "a minimum off the path, the lowest that was found with the gas whole, which may lie at another site", "energy_eV": -0.33, "lengths_Å": {"Si161–Si162": 2.35, "Si162–Cl159": 3.45, "Si161–Cl159": 3.45}, "stiff_vibrations_per_cm": [2155, 2171, 2216, 2223, 2224, 2231], "bonded_neighbours_Å": {"Cl159": "Sn11 2.34", "Si161": "H167 1.48, H166 1.48, H168 1.49, Si162 2.35", "Si162": "H164 1.48, H165 1.48, H163 1.49, Si161 2.35"}, "loewdin_charges_e": {"Cl159": -0.26, "Si161": 0.39, "Si162": 0.39, "mean of all atoms": 0.03}, "gap_eV": {"r²SCAN+rVV10": 1.74, "HSE06-D3(BJ)": 2.14}, "dipole_e_Å": -1.95}, {"state": "the path's start", "is": "a minimum", "energy_eV": -0.22, "lengths_Å": {"Si161–Sn11": 5.39, "Si162–Cl159": 3.68, "Si161–Si162": 2.34, "Sn11–Cl159": 2.33}}, {"state": "the saddle", "is": "a saddle", "energy_eV": 1.2, "lengths_Å": {"Si161–Sn11": 2.8, "Si162–Cl159": 2.57, "Si161–Si162": 2.55, "Sn11–Cl159": 2.69}, "angles_deg": {"Si162–Si161–Sn11": 72, "Cl159–Sn11–Si161": 79, "Si161–Si162–Cl159": 86, "Sn11–Cl159–Si162": 74}, "imaginary_wavenumber_per_cm": 219, "stiff_vibrations_per_cm": [2114, 2170, 2182, 2248, 2284, 2298], "bonded_neighbours_Å": {"Sn11": "Ge27 2.62, Ge23 2.63, Ge12 2.78, Cl159 2.69, Si161 2.80", "Cl159": "Si162 2.57, Sn11 2.69", "Si161": "H168 1.47, H167 1.49, H166 1.49, Si162 2.55, Sn11 2.80", "Si162": "H165 1.47, H164 1.47, H163 1.50, Si161 2.55, Cl159 2.57"}, "loewdin_charges_e": {"Sn11": 0.46, "Cl159": -0.37, "Si161": 0.39, "Si162": 0.6, "mean of all atoms": 0.03}, "gap_eV": {"r²SCAN+rVV10": 1.33, "HSE06-D3(BJ)": 1.72}, "dipole_e_Å": -1.62}, {"state": "the path's end", "is": "a minimum", "energy_eV": -0.3, "lengths_Å": {"Si161–Sn11": 2.61, "Si162–Cl159": 2.09, "Si161–Si162": 3.67, "Sn11–Cl159": 3.28}, "stiff_vibrations_per_cm": [2230, 2247, 2250, 2258, 2273, 2295], "bonded_neighbours_Å": {"Sn11": "Si161 2.61, Ge27 2.63, Ge12 2.66, Ge23 2.67", "Cl159": "Si162 2.09", "Si161": "H166 1.48, H167 1.48, H168 1.48, Sn11 2.61", "Si162": "H165 1.47, H164 1.48, H163 1.48, Cl159 2.09"}, "loewdin_charges_e": {"Sn11": 0.25, "Cl159": -0.23, "Si161": 0.44, "Si162": 0.75, "mean of all atoms": 0.03}, "gap_eV": {"r²SCAN+rVV10": 1.73, "HSE06-D3(BJ)": 2.13}, "dipole_e_Å": -1.63}, {"state": "the surface after the step", "is": "a minimum", "lengths_Å": {"Si161–Sn11": 2.59}, "stiff_vibrations_per_cm": [2235, 2258, 2269], "bonded_neighbours_Å": {"Sn11": "Si161 2.59, Ge27 2.63, Ge23 2.63, Ge12 2.69", "Si161": "H166 1.48, H168 1.48, H167 1.48, Sn11 2.59"}, "loewdin_charges_e": {"Sn11": 0.24, "Si161": 0.43, "mean of all atoms": 0.03}, "gap_eV": {"r²SCAN+rVV10": 1.75, "HSE06-D3(BJ)": 2.15}, "band_edges_from_the_vacuum_eV": {"r²SCAN+rVV10": {"highest_filled": -6.4, "lowest_empty": -4.65}, "HSE06-D3(BJ)": {"highest_filled": -6.65, "lowest_empty": -4.5}}, "dipole_e_Å": -1.76}, {"state": "the leaving gas", "is": "a molecule of SiH₃Cl", "lengths_Å": {"Si162–Cl159": 2.05}, "stiff_vibrations_per_cm": [2246, 2256, 2257], "bonded_neighbours_Å": {"Cl159": "Si162 2.05", "Si162": "H165 1.48, H164 1.48, H163 1.48, Cl159 2.05"}, "loewdin_charges_e": {"Cl159": -0.26, "Si162": 0.8, "mean of all atoms": 0.06}, "homo_lumo_gap_eV": {"r²SCAN+rVV10": 7.31, "HSE06-D3(BJ)": 7.88}}]}, "structures": {"about": "Positions in Å of the reacting groups and the atoms that hold them, with the vacuum along +z. The slab is periodic in its plane, so two bonded atoms may be printed a cell apart. The minima and saddles are r²SCAN+rVV10's.", "the path's start": "Sn11 8.71 8.00 15.55; Ge12 11.40 8.00 15.41; Ge23 8.06 5.93 14.08; Ge27 8.06 10.06 14.08; Cl159 7.82 8.08 17.70; Si161 9.66 5.53 20.25; Si162 7.40 5.98 20.70; H163 7.02 5.33 21.98; H164 6.52 5.45 19.63; H165 7.18 7.44 20.83; H166 10.49 6.06 21.36; H167 10.10 6.18 18.99; H168 9.89 4.07 20.14", "the saddle": "Sn11 8.60 8.03 15.66; Ge12 11.37 8.00 15.39; Ge23 8.04 5.95 14.14; Ge27 8.14 10.05 14.04; Cl159 6.28 9.04 16.55; Si161 9.14 8.26 18.40; Si162 6.86 7.12 18.15; H163 7.70 6.23 19.01; H164 6.36 6.27 17.06; H165 5.90 7.78 19.04; H166 8.30 8.69 19.56; H167 9.77 9.51 17.89; H168 10.11 7.21 18.76", "the path's end": "Sn11 8.86 8.09 15.77; Ge12 11.47 7.99 15.26; Ge23 8.09 6.05 14.23; Ge27 8.13 10.01 14.12; Cl159 5.99 8.91 17.11; Si161 9.30 8.55 18.30; Si162 6.03 6.95 17.82; H163 7.45 6.67 18.08; H164 5.57 6.09 16.71; H165 5.27 6.82 19.08; H166 8.08 8.94 19.03; H167 10.28 9.66 18.27; H168 9.89 7.31 18.84"}, "notes_on_the_results": {"doubts": ["The products apart lie below the path's end, so the surface or the molecule has rearranged, and the desorption energy is no plain binding energy.", "Another proposed path, which might be lower, came to nothing in DFT. It reacted in another way first."]}, "run_times": ["relaxations with the learned potential PET-MAD and D3(BJ) (160 atoms): 30 s on 8 vCPUs (AMD EPYC).", "search for the step's paths with the learned potential PET-MAD and D3(BJ) (168 atoms): 2,777 s on 16 vCPUs (Intel Xeon).", "r²SCAN+rVV10 relaxation in our DFT code, with the learned potential PET-MAD choosing the steps, 5 runs (160 to 168 atoms): 346 to 682 s each on 16 vCPUs (Intel Xeon, Intel Xeon Platinum 8375C).", "r²SCAN+rVV10 single point in our DFT code, with a search for lower electronic states, 11 runs (160 to 168 atoms): 302 to 1,019 s each on 16 vCPUs (AMD EPYC, AMD EPYC 9755, Intel Xeon, Intel Xeon 6975P-C, Intel Xeon Platinum 8375C).", "r²SCAN+rVV10 relaxation of a molecule in our DFT code, with the learned potential PET-MAD choosing the steps, 3 runs (5 to 8 atoms): 16 to 32 s each on 8 vCPUs (AMD EPYC, AMD EPYC 9755, Intel Xeon).", "r²SCAN+rVV10 single point of a molecule in our DFT code, with a search for lower electronic states, 3 runs (5 to 8 atoms): 25 to 36 s each on 8 vCPUs (AMD EPYC, AMD EPYC 9755).", "r²SCAN+rVV10 search for saddles and their ends in our DFT code, with the learned potential PET-MAD choosing the steps, 2 runs (168 atoms): 3,573 to 23,777 s each on 16 vCPUs (AMD EPYC, AMD EPYC 9755).", "rev-vdW-DF2 single point of a molecule in our DFT code, with a search for lower electronic states, 3 runs (5 to 8 atoms): 11 to 36 s each on 8 vCPUs (AMD EPYC, AMD EPYC 9755).", "RPBE single point of a molecule in our DFT code, with a search for lower electronic states, 3 runs (5 to 8 atoms): 6 to 10 s each on 8 vCPUs (AMD EPYC, AMD EPYC 9755).", "HSE06-D3(BJ) single point of a molecule in our DFT code, with a search for lower electronic states, 3 runs (5 to 8 atoms): 13 to 24 s each on 8 vCPUs (AMD EPYC, AMD EPYC 9755).", "ωB97M-V single point of a molecule in our DFT code, with a search for lower electronic states, 3 runs (5 to 8 atoms): 54 to 97 s each on 8 vCPUs (AMD EPYC, AMD EPYC 9755).", "rev-vdW-DF2 single point in our DFT code, with a search for lower electronic states (160 atoms): 284 s on 16 vCPUs (AMD EPYC).", "RPBE single point in our DFT code, with a search for lower electronic states (160 atoms): 331 s on 16 vCPUs (Intel Xeon).", "HSE06-D3(BJ) single point in our DFT code, with a search for lower electronic states (160 atoms): 49 s on one H100.", "ωB97M-V single point in our DFT code, with a search for lower electronic states (160 atoms): 145 s on one H100.", "rev-vdW-DF2 single points on 4 structures in our DFT code, with a search for lower electronic states, 2 runs (168 atoms): 1,680 to 2,021 s each on 16 vCPUs (AMD EPYC 9755, Intel Xeon).", "RPBE single points on 4 structures in our DFT code, with a search for lower electronic states, 2 runs (168 atoms): 906 to 1,930 s each on 16 vCPUs (AMD EPYC, AMD EPYC 9755).", "HSE06-D3(BJ) single points on 4 structures in our DFT code, with a search for lower electronic states, 2 runs (168 atoms): 7,373 to 9,223 s each on 32 vCPUs (AMD EPYC 9755).", "ωB97M-V single points on 4 structures in our DFT code, with a search for lower electronic states (168 atoms): 20,468 s on 32 vCPUs (AMD EPYC).", "r²SCAN+rVV10 force constants by finite differences in our DFT code, 8 runs (160 to 168 atoms): 1,408 to 7,322 s each on 16 vCPUs (AMD EPYC, AMD EPYC 9755, Intel Xeon).", "r²SCAN+rVV10 force constants by finite differences in our DFT code, 3 runs (5 to 8 atoms): 68 to 172 s each on 8 vCPUs (AMD EPYC, AMD EPYC 9755).", "search for paths from the adsorbed complex with the learned potential PET-MAD and D3(BJ) (168 atoms): 3,106 s on 8 vCPUs (AMD EPYC 9755).", "r²SCAN+rVV10 search for a saddle in our DFT code, with the learned potential PET-MAD choosing the steps, 2 runs (168 atoms): 1,422 to 1,511 s each on 16 vCPUs (AMD EPYC 9755).", "ωB97M-V single points on 4 structures in our DFT code, with a search for lower electronic states (168 atoms): 642 s on one H100.", "single points of a molecule or a capped cluster in HSE06-D3(BJ), ωB97M-V, r²SCAN+rVV10, in a triple-zeta basis, in our DFT code, 7 runs (5 to 22 atoms): 5 to 58 s each on 8 vCPUs (AMD EPYC, AMD EPYC 9755, Intel Xeon).", "CCSD(T) of a molecule or a capped cluster in a triple-zeta basis, with MP2 in a quadruple-zeta one, in our DFT code, 2 runs (14 to 17 atoms): 96 to 133 s each on 16 vCPUs (AMD EPYC 9755, Intel Xeon).", "CCSD(T) of a molecule or a capped cluster in a triple-zeta basis, with MP2 in a quadruple-zeta one, in our DFT code, 2 runs (5 to 8 atoms): 6 to 8 s each on 8 vCPUs (AMD EPYC, AMD EPYC 9755).", "CCSD(T) of a molecule or a capped cluster in a triple-zeta basis, with MP2 in a quadruple-zeta one, in our DFT code, 3 runs (22 atoms): 144 to 180 s each on 32 vCPUs (AMD EPYC 9755, Intel Xeon)."]}